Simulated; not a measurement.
{"formula": "Mg3MnTe4", "space_group": "P-4m2", "property": "electronic permittivity and Born charges", "method": {"name": "HSE06 perturbation theory, with the ions held, on the structure from r²SCAN+rVV10, in its magnetic order", "program": "dft", "known_error": "In our tests of HSE06 on 15 magnetic insulators, beside four in which it gave no value or didn't finish, the electronic permittivity was typically 6% from the measured one, and no crystal's mean error was much over 10%, except in two compounds of Eu, whose values were 20 and 51% too high."}, "notes": ["The indices and the reflectance, at normal incidence, hold well below the gap and above the vibrations, and the polarisability is by Clausius and Mossotti's relation. A single permittivity is a mean over directions, and the single index and the reflectance follow from the mean electronic permittivity. The principal indices are listed lowest first, and the birefringence is their spread.", "Tensors have x along a and y in the plane of a and b, and a Born tensor is that of the atom at its site's listed position, with a row for each direction of the field. An element's sites are numbered in the structure's order.", "The structure's stability wasn't tested in HSE06.", "The values leave out spin–orbit coupling.", "The remaining notes are on the crystal's structure and ground state.", "Without a U, the gap in r²SCAN+rVV10 of a compound with moments on an open d shell can be several times too narrow.", "With spin–orbit coupling a gap in r²SCAN+rVV10 is usually too narrow, so it needn't be nearer the real one than the gap without.", "r²SCAN+rVV10 can choose the wrong magnetic order, or give one to a crystal that really has none."], "caution": "Some of these results are doubtful; see the notes after them.", "structure": {"cell": {"a": 4.525, "c": 12.804}, "sites": [["Mg", "1a", 0, 0, 0], ["Mg", "2f", 0.5, 0.5, 0.2535], ["Mn", "1d", 0, 0, 0.5], ["Te", "2g", 0, 0.5, 0.1268], ["Te", "2g", 0, 0.5, 0.6194]], "relaxed_in": "r²SCAN+rVV10", "starting_structure": "a calculated one from the Materials Project"}, "values": {"electronic_permittivity": 5.23, "refractive_index": 2.29, "principal_refractive_indices": [2.279, 2.292, 2.292], "birefringence": 0.013, "reflectance_below_the_gap": 0.153, "electronic_polarisability_Å3_per_formula_unit": 36.6, "electronic_permittivity_tensor": [[5.25, 0, 0], [0, 5.25, 0], [0, 0, 5.19]], "born_charges_e": [{"site": "Mg1", "mean": 1.94, "tensor": [[1.9, 0, 0], [0, 1.9, 0], [0, 0, 2.01]]}, {"site": "Mg2", "mean": 1.94, "tensor": [[1.9, 0, 0], [0, 1.89, 0], [0, 0, 2.03]]}, {"site": "Mn", "mean": 1.79, "tensor": [[1.92, 0, 0], [0, 1.92, 0], [0, 0, 1.52]]}, {"site": "Te1", "mean": -1.94, "tensor": [[-1.91, 0, 0], [0, -1.9, 0], [0, 0, -2.0]]}, {"site": "Te2", "mean": -1.86, "tensor": [[-1.75, 0, 0], [0, -2.05, 0], [0, 0, -1.79]]}]}, "ground_state": {"method": "r²SCAN+rVV10", "program": "dft", "energy_above_hull_meV_per_atom": 10, "magnetic_order": "antiferromagnetic"}, "notes_on_the_results": {"notes": ["Those differ slightly, which adds to the error of any difference between the runs, and can by itself fail a check.", "The field's first k-mesh was too coarse, so HSE06's response is from a finer one."]}, "run_times": {"this_property": ["HSE06 single point (16 atoms, 9 k-points, spin-polarised): 29 s on 16 vCPUs (AMD EPYC).", "HSE06 DFPT permittivity and Born charges with their ground state (16 atoms, 9 k-points, spin-polarised): 13 min on 32 vCPUs (AMD EPYC).", "PBEsol+U single point, 2 runs (16 atoms, spin-polarised): 18 s (25 k-points) and 67 s (64 k-points) on 4 vCPUs (AMD EPYC).", "PBEsol+U single point with band energies, 2 runs (16 atoms, 64 k-points, spin-polarised): 29 s (bands at 3 k-points) and 93 s (bands at 26 k-points) on 4 vCPUs (Intel Xeon).", "PBEsol+U DFPT permittivity and Born charges with their ground state (16 atoms, 9 k-points, spin-polarised): 3.4 min on 4 vCPUs (AMD EPYC 9R45).", "PBEsol+U DFPT permittivity and Born charges with their ground state (16 atoms, 36 k-points, further k-points of its own for the field's response, spin-polarised): 5.2 min on 4 vCPUs (Intel Xeon Platinum 8124M).", "HSE06 DFPT permittivity and Born charges with their ground state (16 atoms, 75 k-points, further k-points of its own for the field's response, spin-polarised): 30 min on 32 vCPUs (Intel Xeon).", "Together these used 24 vCPU-hours."]}}